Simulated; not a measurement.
{"formula": "WMoSe4", "space_group": "P-3m1", "property": "quasiparticle band gap", "method": {"name": "G₀W₀ from r²SCAN, without phonons or spin–orbit coupling, but for the values that name the coupling", "program": "dft", "known_error": "In our tests on nine chalcogenides, nitrides and silicides of early transition metals, G₀W₀ from r²SCAN missed the measured gap by 0.15 eV on average, and was usually too wide."}, "notes": ["For the gap with spin–orbit coupling, each band edge is moved as the coupling moves it in r²SCAN.", "The DFT code gives the quasiparticle levels, and our own scripts extrapolate them in plane waves and k-points and interpolate them onto a denser mesh of k-points.", "Coordinates of k are in the reciprocal axes of the conventional cell."], "structure": {"cell": {"a": 3.303, "c": 26.241}, "sites": [["W", "2d", "1/3", "2/3", 0.1252], ["Mo", "2d", "1/3", "2/3", 0.6247], ["Se", "2d", "1/3", "2/3", 0.3121], ["Se", "2d", "1/3", "2/3", 0.4384], ["Se", "2d", "1/3", "2/3", 0.8113], ["Se", "2d", "1/3", "2/3", 0.9382]], "relaxed_in": "r²SCAN+rVV10", "starting_structure": "a calculated one from the Alexandria database"}, "values": {"band_gap_eV": 1.32, "gap_type": "indirect", "valence_top_at": "Γ", "conduction_bottom_at": "near k = (0.19, 0.19, 0)", "least_direct_gap_eV": 1.68, "least_direct_gap_at": "K", "numerical_error_eV": 0.07, "quasiparticle_weight_at_valence_top": 0.76, "quasiparticle_weight_at_conduction_bottom": 0.76, "gap_between_the_same_states_in_r²SCAN_eV": 1.01, "gap_between_the_same_states_with_bare_exchange_eV": 5.5, "band_gap_with_spin_orbit_eV": 1.27, "least_direct_gap_with_spin_orbit_eV": 1.47}, "measured": ["Measured on Mo0.5W0.5Se2 (monolayer, P63/mmc): optical gap 1.65 eV (monolayer, 12 K, photoluminescence).", "Measured on Mo0.5W0.5Se2 (monolayer, P63/mmc): optical gap 1.57 eV (monolayer, 300 K, photoluminescence).", "Measured on MoWSe4 (alloy, P63/mmc): smallest direct gap 1.56 eV (optical absorption at room temperature)."], "ground_state": {"method": "r²SCAN+rVV10", "program": "dft", "energy_above_hull_meV_per_atom": 1, "band_gap_eV": 0.99, "band_gap_with_spin_orbit_eV": 0.95, "magnetic_order": "none"}, "notes_on_the_results": {"notes": ["G₀W₀ starts from r²SCAN without rVV10, whose gap on this structure is 1.01 eV.", "On 49 k-points, with the screening and the empty bands cut off at 100 eV, G₀W₀'s gap is an unconverged 1.27 eV. Extrapolating the mesh, from 25 and 49 points, changes that by −0.02 eV. Extrapolating the basis, by runs with harder PAW files and cutoffs of up to 260 eV on a coarser mesh, and by a remainder that is fitted to higher cutoffs in small cells, changes it by +0.07 eV. An edge lies between the mesh's points, where the correction is interpolated. The numerical error is about ±0.07 eV, mostly from the basis."]}, "run_times": {"this_property": ["G₀W₀@r²SCAN quasiparticle energies with their ground state, 3 runs (12 atoms): from 15 s (25 k-points, 655 bands, 100 eV screening cutoff) to 22 s (9 k-points, 1,299 bands, 165 eV screening cutoff) on 16 vCPUs (AMD EPYC), summing to 59 s.", "G₀W₀@r²SCAN quasiparticle energies with their ground state, 2 runs (12 atoms, 9 k-points): 19 s (655 bands, 100 eV screening cutoff) and 34 s (712 bands, 105 eV screening cutoff) on 4 vCPUs (AMD EPYC).", "G₀W₀@r²SCAN quasiparticle energies with their ground state (12 atoms, 9 k-points, 2,466 bands, 260 eV screening cutoff): 36 s on 60 vCPUs (Intel Xeon).", "r²SCAN+rVV10 single point with band energies, 2 runs (12 atoms, 49 k-points): 8 s (bands at 3 k-points) and 11 s (bands at 13 k-points) on 4 vCPUs (AMD EPYC).", "r²SCAN single point, 2 runs (12 atoms): 7 s (49 k-points) and 12 s (225 k-points) on 4 vCPUs (AMD EPYC).", "r²SCAN single point with band energies, 3 runs (12 atoms, 49 k-points): from 8 s (bands at 4 k-points) to 14 s (bands at 47 k-points) on 4 vCPUs (AMD EPYC), summing to 32 s.", "r²SCAN+SOC single point with band energies (12 atoms, 49 k-points, with a search for the band edges over many further k-points): 12 s on 16 vCPUs (AMD EPYC).", "Together these used 63 vCPU-minutes."]}}